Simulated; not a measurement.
{"property": "energy of a planar fault", "host": "Os", "host_structure": "hcp", "fault": "I2 stacking fault on (0 0 0 1)", "series": ["The I2 stacking fault on (0 0 0 1) in hcp crystals", "Planar faults in hcp Os"], "definition": "The energy is the excess over the perfect crystal, for each unit of the fault's area.", "method": "r²SCAN, with plane waves and PAW, in a periodic cell of 12 atoms with no vacuum, and one fault in its 26 Å. The stacking defines the structure, so none was searched for. The atoms and the cell relaxed along the normal, keeping the threefold symmetry. The plane waves faded out smoothly about a cutoff of 540 eV, with Gaussian smearing of 0.2 eV, and energies are taken to zero width. It was relaxed on 22×22×3 (generalised) k-points, and its energy is on 41×41×5 (generalised). The DFT code's search for lower electronic states ran on each final structure, and included magnetic ones. PBEsol, RPBE and LDA repeated it as single points on r²SCAN's structures, at 330, 330 and 330 eV. The structures were scaled by 0.997 for PBEsol, 1.010 for RPBE and 0.992 for LDA, which brings the pure host to that functional's own volume. There is no spin–orbit coupling, and no vibration or temperature. Neighbours are listed out to 3.26 Å, or to 1.22 times the nearest one's distance if that is more.", "known_errors": "Against measured intrinsic faults in eight fcc metals, three of them from compilations, the median error was 7% (11 mJ/m²) in r²SCAN, 9% in PBEsol and 21% in RPBE. Other stackings weren't checked, nor any hcp metal but Co. Cells half as long again moved 14 faults' energies by 1.2 mJ/m² (0.5%) on average, and at most by 9 (2.5%). A metal's expansion is an estimate, corrected by the finer mesh's stress and a guessed stiffness, and can differ by 0.05 Å from its relaxed structure's.", "fault_energy_mJ_per_m2": {"r2SCAN": 810, "PBEsol": 778, "RPBE": 720, "LDA": 791}, "agreement": "The methods agree on the sign. They span 90, or 12% of their mean size.", "at_the_fault_r2SCAN": {"energy_for_each_cell_of_the_plane_meV": 328.4, "area_of_that_cell_ang2": 6.49, "on_the_coarser_mesh_mJ_per_m2": 820, "expansion_along_the_normal_ang": 0.08, "before_relaxing_mJ_per_m2": 940, "layers_by_cubic_or_hexagonal_stacking": "hhhhhcchhhhh", "nearest_inequivalent_atoms": [{"element": "Os", "height_ang": -5.43, "stacking": "hexagonal", "neighbours_ang": "3 Os at 2.661, 3 Os at 2.684, 6 Os at 2.738", "bader_charge_e": 0.0}, {"element": "Os", "height_ang": -3.29, "stacking": "hexagonal", "neighbours_ang": "3 Os at 2.661, 3 Os at 2.678, 6 Os at 2.738", "bader_charge_e": 0.02}, {"element": "Os", "height_ang": -1.13, "stacking": "cubic", "neighbours_ang": "3 Os at 2.678, 6 Os at 2.738, 3 Os at 2.753", "bader_charge_e": -0.02}]}, "perfect_crystal_r2SCAN": {"space_group": "P6_3/mmc (194)", "unstrained_cell_to_which_the_indices_refer": {"a_ang": 2.738, "b_ang": 2.738, "c_ang": 4.318, "alpha": 90.0, "beta": 90.0, "gamma": 120.0}, "bulk_modulus_at_fixed_shape_and_sites_GPa": 427, "atoms": [{"element": "Os", "neighbours_ang": "6 Os at 2.676, 6 Os at 2.738", "bader_charge_e": 0.0}]}, "structure_r2SCAN": {"space_group": "R-3m (166)", "cell_ang": [[2.738, 0.0, 0.0], [1.369, 2.371, 0.0], [-1.369, -0.79, 25.987]], "atoms_ang": ["Os 0.000 0.000 -0.040", "Os 1.369 0.790 2.116", "Os 0.000 0.000 4.276", "Os 1.369 0.790 6.444", "Os 0.000 0.000 8.585", "Os 1.369 0.790 10.746", "Os 2.738 1.581 13.000", "Os 0.000 0.000 15.162", "Os 2.738 1.581 17.302", "Os 0.000 0.000 19.471", "Os 2.738 1.581 21.631", "Os 0.000 0.000 23.786"]}, "run_times": ["r²SCAN relaxation of the perfect crystal, in the DFT code (2 atoms): 24 s on 8 vCPUs (AMD EPYC).", "r²SCAN relaxation of a fault, with single points of it and of the perfect crystal, in the DFT code (12 atoms): 602 s on 16 vCPUs (AMD EPYC 9755).", "PBEsol search for the perfect crystal's volume, in the DFT code (2 atoms): 12 s on 8 vCPUs (AMD EPYC).", "PBEsol single points on r²SCAN's structures, in the DFT code (12 atoms): 84 s on 16 vCPUs (AMD EPYC).", "RPBE search for the perfect crystal's volume, in the DFT code (2 atoms): 15 s on 8 vCPUs (AMD EPYC).", "RPBE single points on r²SCAN's structures, in the DFT code (12 atoms): 124 s on 16 vCPUs (Intel Xeon).", "LDA search for the perfect crystal's volume, in the DFT code (2 atoms): 12 s on 8 vCPUs (AMD EPYC).", "LDA single points on r²SCAN's structures, in the DFT code (12 atoms): 177 s on 16 vCPUs (AMD EPYC 9755)."]}